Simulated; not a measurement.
{"material": "amorphous SiO₂/largely crystalline HfO₂ with an oxide layer of 75% Li and 25% Ta", "family": "dipole layers between amorphous silica and largely crystalline hafnia", "design": {"dopant": "Ta", "codopant": "Li", "share": 75}, "added_cations_1e14_per_cm2": {"Li": 5.44, "Ta": 1.81}, "method": "Learned potentials made this structure. NEP89 quenched the two films, and PET-MAD relaxed them, and then, with every mass set to 25 u, melted the middle of the stack at 5000 K, held it at 3200 K for 4.5 ps, cooled it to 1400 K in 9 ps and then to 100 K, and relaxed it. r²SCAN at 500 eV (PAW, Γ point, dipole correction) then relaxed it for up to 12 steps, towards 0.12 eV/Å. Atoms tagged 0 stayed where the potentials put them, and those tagged 2 moved as one body. The undoped stacks' and crystalline oxides' values were calculated beforehand in the DFT code, with the same PAW files. A threshold shift is the vacuum step of a blank, which is the same stack with a layer of HfO₂, less this stack's.", "check_against_measurements": "This method missed its check: for six elements, differences between mean shifts were 0.32 V off, where 0.25 was allowed and predicting no change gives 0.44. That supports a large change's direction, and not its size. The other quantities are unchecked. No measured shift was compared for Li.", "limits": "There is no silicon channel, gate metal or fixed charge, and the layer was put at the interface by hand. The potentials have no explicit long-range electrostatics. PET-MAD's energies favour large dipoles more than r²SCAN's do, so it probably exaggerates differences between layers. The slab's free faces can set its gap. The melt's height is fixed by an assumed volume for each oxide, which the added thickness mostly repeats.", "note": "This is one small glass. Its step scatters from glass to glass by 0.6 to 1.2 V, depending on the layer, so only the mean of many is a prediction. A state's shares are as the DFT code divides it among the atoms, and another division would give other shares.", "zero_of_the_shifts": "The blank only adds HfO₂ to HfO₂, which should shift nothing, yet its vacuum step lies 0.26 ± 0.05 V from that of the stack with no layer, for an unknown cause. So the zero of these shifts is unsure by about that much, and those from the blank were mostly more negative than the measured ones.", "threshold_shift_of_all_cells_V": {"mean": -0.899, "standard_error": 0.077, "cells": 127, "mean_from_the_stack_with_no_layer": -0.644}, "r2SCAN": {"vacuum_step_hafnia_less_silica_eV": -1.421, "slab_gap_eV": 4.3, "highest_filled_state_shares": {"O": 0.92, "Si": 0.04, "Hf": 0.0, "Ta": 0.01, "Li": 0.03}, "lowest_empty_state_shares": {"O": 0.39, "Si": 0.0, "Hf": 0.59, "Ta": 0.02, "Li": 0.0}, "threshold_shift_V": 0.13, "largest_force_left_eV_per_angstrom": 0.111, "dopants": {"Li": {"effective_coordination_number": 3.09, "oxygen_bond_angstrom": 1.963, "share_of_its_oxygens_on_Si": 0.53, "share_of_its_oxygens_on_Hf": 0.71}, "Ta": {"effective_coordination_number": 4.71, "oxygen_bond_angstrom": 1.917, "share_of_its_oxygens_on_Si": 0.4, "share_of_its_oxygens_on_Hf": 0.5}}, "Si_O_Si_bridges": 40, "oxygens_on_one_Si": 16, "O_O_bonds": 0}, "structure_from_the_learned_potentials": {"cell_angstrom": [10.5, 10.5, 28.0], "elements": "O Si O Si O O O Si Si Si Si O O O O O O O Si O O O O O O O O Si Si O O O Si Si Si Si O O O O O Si O Si Si O O Si O O O Si Si Si O O Si O O O O O O O O O O Si Si O O Si O O O Hf Hf O O O O Hf Hf O O Hf O O O Hf Hf O Hf O O O O O O Hf Hf Hf O Hf Hf O O O O O O O O O Hf Hf Hf O O O O Hf Hf O O O Hf O O Hf O Hf Hf O Hf O O O O Hf O O O O Ta Li Li Li Li O Li O O O O Li Ta O O O", "tags": "0001110010001000011100110010001011000011000011100001111111001111101111101221112211222212211111211122221112111111111222212222221111212121221222221111111111111111", "positions_angstrom": [[5.39, 8.342, 6.002], [2.246, 3.444, 6.086], [2.34, 6.485, 8.07], [6.112, 6.229, 15.218], [9.176, 5.106, 10.914], [5.013, 5.133, 14.844], [1.194, 2.421, 5.369], [0.856, 8.887, 6.585], [8.963, 4.088, 9.646], [4.861, 2.137, 6.701], [2.404, 6.354, 6.441], [0.125, 1.775, 7.694], [9.214, 9.771, 10.936], [1.341, 10.381, 6.147], [5.27, 7.155, 8.318], [6.27, 3.005, 6.713], [5.158, 4.375, 8.561], [3.335, 3.651, 10.233], [3.62, 8.967, 11.08], [5.008, 10.436, 14.299], [3.773, 2.955, 5.794], [7.704, 4.504, 8.597], [0.997, 10.444, 11.932], [3.546, 4.49, 12.774], [3.962, 6.274, 6.073], [1.108, 8.76, 8.182], [2.538, 8.082, 10.254], [6.443, 4.4, 7.566], [5.823, 9.786, 6.616], [7.312, 9.922, 6.027], [7.092, 0.44, 10.218], [1.628, 7.661, 5.846], [4.005, 3.998, 14.271], [7.117, 1.945, 10.791], [0.986, 2.712, 8.674], [5.941, 8.342, 9.174], [6.418, 5.698, 6.574], [5.719, 9.681, 8.245], [3.468, 8.67, 12.705], [3.352, 0.065, 10.865], [4.353, 1.982, 8.252], [0.433, 1.247, 6.19], [5.031, 0.62, 6.143], [8.786, 10.09, 6.58], [1.986, 0.924, 11.187], [5.091, 8.532, 10.552], [1.222, 2.433, 17.039], [1.553, 7.498, 9.084], [9.752, 8.802, 6.317], [9.444, 0.815, 5.728], [1.853, 4.984, 5.751], [2.625, 3.74, 11.68], [0.171, 5.783, 11.268], [7.193, 7.58, 17.802], [1.493, 1.707, 9.848], [7.65, 3.172, 14.798], [8.532, 0.538, 16.73], [5.714, 2.641, 10.411], [0.121, 3.906, 9.321], [8.699, 10.322, 8.195], [7.513, 8.366, 9.52], [4.81, 2.61, 14.156], [6.072, 0.608, 18.979], [0.451, 6.657, 9.896], [2.412, 2.184, 12.223], [2.088, 3.343, 7.685], [1.229, 4.513, 11.541], [8.2, 9.864, 9.693], [4.596, 3.122, 9.387], [8.458, 2.642, 10.159], [7.261, 2.149, 12.366], [5.295, 6.881, 6.716], [7.534, 5.96, 14.583], [7.768, 0.55, 22.627], [7.44, 9.3, 20.814], [4.89, 5.672, 18.548], [10.145, 2.385, 18.382], [6.536, 8.901, 17.176], [10.209, 0.555, 22.576], [4.911, 9.307, 20.618], [3.602, 0.459, 18.708], [2.347, 7.506, 17.165], [1.077, 4.05, 21.103], [2.517, 4.049, 22.629], [4.958, 7.555, 22.576], [8.914, 5.8, 22.203], [3.611, 4.056, 18.905], [7.768, 4.05, 22.631], [2.19, 2.3, 20.815], [2.474, 4.09, 17.279], [0.672, 2.252, 14.914], [6.484, 6.279, 16.908], [6.608, 1.59, 14.221], [3.818, 9.472, 16.559], [2.518, 0.549, 22.629], [9.418, 6.392, 16.45], [6.157, 7.394, 19.059], [3.78, 2.326, 16.982], [7.44, 2.302, 20.815], [3.662, 5.8, 22.204], [3.663, 9.299, 22.202], [6.327, 4.052, 21.104], [8.66, 7.595, 18.496], [10.116, 5.848, 18.282], [10.168, 9.336, 18.411], [2.19, 9.3, 20.814], [3.71, 5.753, 16.962], [0.812, 4.072, 18.96], [1.259, 5.766, 17.1], [10.334, 4.128, 14.647], [9.092, 4.043, 17.635], [6.113, 4.006, 18.88], [9.117, 9.52, 16.604], [10.213, 9.043, 13.843], [4.929, 2.28, 18.59], [1.076, 0.55, 21.103], [8.914, 2.301, 22.204], [10.209, 4.056, 22.573], [10.163, 2.307, 20.619], [9.649, 1.632, 16.198], [7.768, 7.55, 22.628], [1.078, 7.55, 21.101], [8.913, 9.3, 22.203], [2.518, 7.549, 22.627], [10.162, 9.31, 20.617], [10.161, 5.809, 20.617], [4.903, 9.419, 18.452], [0.767, 7.564, 18.881], [0.826, 0.598, 18.857], [8.723, 4.649, 15.638], [2.19, 5.799, 20.814], [2.363, 0.578, 17.129], [6.327, 7.55, 21.103], [1.257, 9.294, 17.133], [6.327, 0.55, 21.102], [2.097, 0.839, 15.091], [7.44, 5.8, 20.817], [10.209, 7.555, 22.573], [3.719, 7.691, 18.606], [3.663, 2.299, 22.205], [4.912, 2.306, 20.62], [4.958, 4.054, 22.575], [4.958, 0.552, 22.575], [4.911, 5.809, 20.619], [4.019, 8.844, 14.585], [9.602, 8.08, 15.35], [3.554, 1.25, 13.927], [8.8, 3.114, 13.058], [1.159, 8.254, 12.862], [7.861, 10.46, 13.631], [1.001, 5.518, 13.975], [7.09, 0.806, 16.094], [0.309, 6.608, 12.598], [2.574, 3.848, 15.087], [8.793, 0.752, 18.356], [6.736, 9.501, 15.348], [9.569, 10.336, 12.784], [2.541, 7.738, 15.125], [5.51, 7.717, 14.834], [10.077, 1.624, 13.389]]}, "structure_after_r2SCAN": {"cell_angstrom": [10.5, 10.5, 28.0], "elements": "O Si O Si O O O Si Si Si Si O O O O O O O Si O O O O O O O O Si Si O O O Si Si Si Si O O O O O Si O Si Si O O Si O O O Si Si Si O O Si O O O O O O O O O O Si Si O O Si O O O Hf Hf O O O O Hf Hf O O Hf O O O Hf Hf O Hf O O O O O O Hf Hf Hf O Hf Hf O O O O O O O O O Hf Hf Hf O O O O Hf Hf O O O Hf O O Hf O Hf Hf O Hf O O O O Hf O O O O Ta Li Li Li Li O Li O O O O Li Ta O O O", "tags": "0001110010001000011100110010001011000011000011100001111111001111101111101221112211222212211111211122221112111111111222212222221111212121221222221111111111111111", "positions_angstrom": [[5.39, 8.342, 6.002], [2.246, 3.444, 6.086], [2.34, 6.485, 8.07], [6.274, 6.182, 14.958], [9.188, 5.098, 10.916], [5.158, 5.077, 14.668], [1.194, 2.421, 5.369], [0.856, 8.887, 6.585], [8.971, 4.092, 9.636], [4.861, 2.137, 6.701], [2.404, 6.354, 6.441], [0.125, 1.775, 7.694], [9.254, 9.704, 10.88], [1.341, 10.381, 6.147], [5.27, 7.155, 8.318], [6.27, 3.005, 6.713], [5.158, 4.375, 8.561], [3.321, 3.605, 10.176], [3.633, 9.004, 11.016], [5.134, 10.411, 14.114], [3.773, 2.955, 5.794], [7.704, 4.504, 8.597], [1.041, 10.411, 11.852], [3.645, 4.519, 12.616], [3.962, 6.274, 6.073], [1.108, 8.76, 8.182], [2.561, 8.106, 10.21], [6.443, 4.4, 7.566], [5.823, 9.786, 6.616], [7.312, 9.922, 6.027], [7.112, 0.412, 10.199], [1.628, 7.661, 5.846], [4.116, 3.981, 14.088], [7.149, 1.923, 10.739], [0.986, 2.712, 8.674], [5.941, 8.342, 9.174], [6.418, 5.698, 6.574], [5.719, 9.681, 8.245], [3.464, 8.693, 12.616], [3.393, 0.111, 10.815], [4.353, 1.982, 8.252], [0.433, 1.247, 6.19], [5.031, 0.62, 6.143], [8.786, 10.09, 6.58], [2.011, 0.934, 11.15], [5.112, 8.554, 10.549], [1.376, 2.406, 16.798], [1.553, 7.498, 9.084], [9.752, 8.802, 6.317], [9.444, 0.815, 5.728], [1.853, 4.984, 5.751], [2.638, 3.75, 11.619], [0.179, 5.787, 11.27], [7.403, 7.527, 17.531], [1.492, 1.704, 9.83], [7.692, 3.143, 14.723], [8.661, 0.52, 16.575], [5.744, 2.628, 10.406], [0.121, 3.906, 9.321], [8.699, 10.322, 8.195], [7.517, 8.341, 9.494], [4.886, 2.579, 13.943], [6.278, 0.572, 18.727], [0.45, 6.667, 9.902], [2.39, 2.204, 12.204], [2.088, 3.343, 7.685], [1.249, 4.523, 11.512], [8.211, 9.829, 9.671], [4.618, 3.111, 9.377], [8.475, 2.627, 10.103], [7.362, 2.091, 12.306], [5.295, 6.881, 6.716], [7.681, 5.891, 14.306], [7.976, 0.527, 22.366], [7.648, 9.277, 20.552], [5.082, 5.643, 18.295], [10.313, 2.36, 18.148], [6.72, 8.83, 16.892], [10.417, 0.532, 22.315], [5.119, 9.283, 20.356], [3.81, 0.434, 18.462], [2.506, 7.464, 16.98], [1.286, 4.027, 20.841], [2.725, 4.025, 22.368], [5.166, 7.531, 22.314], [9.122, 5.777, 21.941], [3.82, 4.016, 18.674], [7.976, 4.027, 22.37], [2.399, 2.276, 20.553], [2.624, 4.063, 17.089], [0.815, 2.227, 14.712], [6.66, 6.224, 16.643], [6.667, 1.553, 14.124], [3.99, 9.448, 16.349], [2.726, 0.526, 22.367], [9.484, 6.387, 16.255], [6.37, 7.35, 18.792], [3.938, 2.312, 16.752], [7.648, 2.278, 20.554], [3.87, 5.776, 21.942], [3.871, 9.275, 21.941], [6.536, 4.028, 20.842], [8.845, 7.584, 18.295], [10.276, 5.825, 18.047], [10.348, 9.316, 18.173], [2.398, 9.277, 20.553], [3.844, 5.724, 16.763], [1.022, 4.045, 18.708], [1.38, 5.739, 16.825], [10.418, 4.076, 14.463], [9.267, 4.03, 17.445], [6.323, 3.984, 18.613], [9.258, 9.512, 16.407], [10.33, 9.033, 13.771], [5.143, 2.252, 18.32], [1.285, 0.527, 20.842], [9.122, 2.277, 21.943], [10.417, 4.032, 22.311], [10.371, 2.284, 20.357], [9.777, 1.614, 16.039], [7.977, 7.526, 22.367], [1.286, 7.527, 20.839], [9.121, 9.276, 21.942], [2.726, 7.525, 22.365], [10.37, 9.286, 20.355], [10.369, 5.786, 20.356], [5.11, 9.391, 18.196], [0.967, 7.529, 18.638], [1.028, 0.583, 18.608], [8.823, 4.611, 15.455], [2.398, 5.775, 20.553], [2.53, 0.557, 16.92], [6.535, 7.527, 20.841], [1.421, 9.265, 16.901], [6.535, 0.526, 20.841], [2.228, 0.803, 14.887], [7.648, 5.776, 20.555], [10.417, 7.532, 22.312], [3.927, 7.667, 18.372], [3.871, 2.276, 21.943], [5.121, 2.282, 20.359], [5.166, 4.031, 22.314], [5.167, 0.528, 22.313], [5.119, 5.785, 20.357], [4.175, 8.805, 14.429], [9.743, 8.025, 15.197], [3.666, 1.197, 13.731], [8.878, 3.07, 12.972], [1.282, 8.229, 12.86], [7.929, 10.385, 13.574], [1.124, 5.521, 13.965], [7.198, 0.8, 15.988], [0.352, 6.603, 12.605], [2.687, 3.849, 14.901], [8.976, 0.713, 18.194], [6.987, 9.455, 15.061], [9.631, 10.282, 12.712], [2.708, 7.683, 14.953], [5.674, 7.66, 14.561], [10.112, 1.576, 13.282]]}, "run_times": ["melt and quench of 2 cells with the learned potential PET-MAD, 64 runs (160 atoms): 2,686 to 5,239 s each on 4 vCPUs (AMD EPYC, Intel Xeon).", "r²SCAN relaxation, 127 runs (160 atoms): 99 to 911 s each on 16 vCPUs (AMD EPYC, Intel Xeon).", "HSE06 single point, 3 runs (160 atoms): 622 to 738 s each on 16 vCPUs (Intel Xeon)."]}